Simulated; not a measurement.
{"formula": "Cr2RuIr9", "space_group": "P4/mmm", "property": "Mössbauer parameters", "of": {"nucleus": "99Ru"}, "method": {"name": "r²SCAN", "program": "dft", "known_error": "In our tests its isomer shifts missed 11 measured ones by 0.06 mm/s on average, of a range of 1.9."}, "notes": ["The parameters are for atoms at rest. Velocities are for the γ ray of 89.4 keV. The coupling is eQVzz, for the excited level's tabulated quadrupole moment Q of +231 mb (Stone, IAEA, INDC(NDS)-0833, 2021).", "The hyperfine field rests on the calculated magnetic order, leaves out its orbital and dipolar parts, which can be as large, and isn't given as a value. In our tests on two oxides, with parallel spins, it was 0.9 and 2.9 times the measured one.", "The isomer shift is against Ru metal, from the density at the nucleus by a straight line that is fitted to the measured shifts of 11 sites. Four of those are complex ions, which we calculated in salts of our own choice. We haven't compared this nucleus's calculated couplings with measured ones.", "Spin–orbit coupling is left out, which can move the gradients at and beside Ir. In our tests it moved some heavy elements' by next to nothing, and Bi's in Bi₂Se₃ by over half.", "The gradients are those of the magnetic state, whose order, uneven filling of the orbitals or slight distortion can give a site a gradient or an asymmetry that the structure's symmetry forbids.", "The remaining notes are on the crystal's structure and ground state.", "r²SCAN puts the magnetic metals Cr, Fe and Co too low in energy beside many of their compounds, so one that has been made can seem unstable, most of all where that element is among its competing phases.", "r²SCAN can give a metal moments that are too large, or that the real one lacks, and can choose the wrong order."], "values": {"sites": {"Ru": {"isomer_shift_mm_per_s": -0.17, "quadrupole_coupling_mm_per_s": -0.03, "Vzz_1e21_V_per_m2": -0.39, "asymmetry": 0, "Vzz_axis": "along c", "contact_hyperfine_field_T": null}}}, "structure": {"cell": {"a": 3.813, "c": 11.469}, "sites": [["Cr", "2g", 0, 0, 0.337], ["Ru", "1a", 0, 0, 0], ["Ir", "1c", 0.5, 0.5, 0], ["Ir", "2e", 0, 0.5, 0.5], ["Ir", "2h", 0.5, 0.5, 0.3333], ["Ir", "4i", 0, 0.5, 0.1665]], "relaxed_in": "r²SCAN", "starting_structure": "a calculated one from the Alexandria database"}, "ground_state": {"method": "r²SCAN", "program": "dft", "energy_above_hull_meV_per_atom": 5, "magnetic_order": "antiferromagnetic"}, "notes_on_the_results": {"notes": ["At Ru the calculation gives a contact hyperfine field of zero.", "By Löwdin's projections, Ru's d orbitals hold 7.21 electrons, and dxy + dx²−y² − (dxz + dyz)/2 − dz² is 0.00, with z along the axis of Vzz. These counts move charge from anions to cations, so they compare only between sites with like neighbours, and to about 0.03 electron. A positive imbalance makes Vzz more positive, but uneven p orbitals, which aren't counted, often outweigh it."]}, "run_times": {"this_property": ["r²SCAN single point with electric field gradients, 2 runs (24 atoms, spin-polarised): 71 s (324 k-points) and 2.3 min (576 k-points) on 16 vCPUs (AMD EPYC).", "r²SCAN single point (24 atoms, 324 k-points, spin-polarised): 1.7 min on 16 vCPUs (AMD EPYC).", "Together these used 83 vCPU-minutes."]}}